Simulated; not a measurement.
{"title": "Selective deposition: binding and first reactions of toluidine [p-toluidine] on bare Ru(0001)", "notation": "A star marks what is bound to the surface.", "series": [{"series": "Selective deposition: toluidine [p-toluidine] on each surface", "what_changes": "the surface"}, {"series": "Selective deposition: each inhibitor on bare Ru(0001)", "what_changes": "the inhibitor"}], "method": {"slab": "The slab was cut from the bulk crystal, with 4 atomic layers. The lowest 2 are held at the bulk's places. For this record DFT relaxed all but the 32 held atoms of the slab's 64 (Ru₆₄), in a periodic cell of 10.79 by 10.79 Å at 120° (1.01 nm²) that is 27.5 Å high.", "dft": "Plane-wave PAW DFT, with a cutoff of 510 eV (around which the plane waves fade out), a 3×3 mesh of k-points shifted from Γ by 0.5 and 0.5 of a step, Gaussian smearing of 0.2 eV and a dipole correction. Each gas is one molecule in a box, at the same cutoff. Structures were converged on r²SCAN+rVV10's own forces, to 0.03 eV/Å unless a doubt says otherwise, by our optimiser, in which a learned potential only chooses the next point. Each energy is then a single point with a search for lower electronic states, magnetic ones included. The values in optB88-vdW, rev-vdW-DF2 and RPBE are such single points on r²SCAN+rVV10's structures, and not those methods' own minima or saddles. RPBE has no dispersion term, so can put a state that dispersion binds, as it does a large adsorbed molecule, far too high.", "search_for_poses": "Poses of the whole molecule were proposed by the learned potential PET-MAD-S 1.6.0 and another learned potential, from 240 starts and by brief heating. DFT relaxed 6 of the lowest. The bound state is the lowest that stayed whole, of those and of the reactions' own starts, and a lower one may exist.", "search_for_reactions": "The sorts of reaction were chosen by rule, from the molecule's groups and the face's sites. Each was searched with the potential PET-MAD (PET-MAD-S 1.6, learned from r²SCAN without spin), with D3(BJ) added, from many docked starts at a few sites of each kind and from the lowest poses, by climbing from half-made bonds and by driving them. DFT followed the likeliest paths of the likeliest sorts, going by their tops and by how firmly their products are held. A product is its own path's, and a lower one may lie at another site. A saddle has a negative curvature in DFT, and was followed down on both sides. No barrier was searched for between the gas, the bound state and a path's own start. A lower path, or another reaction altogether, may exist.", "warnings": "The optimiser's points go through the program's interface for dynamics, which can warn of a trajectory's energy whenever the search jumps to an unrelated structure. A real change of electronic state at a given structure shows against its single point, and is then listed as a doubt.", "states": "All of these are r²SCAN+rVV10's, unless a key names another method. An atom's number is its place in the cell, and a bonded neighbour is any atom within about 1.3 times the sum of the covalent radii, which at a saddle can be a mere contact. Energies count from the surface before the step, with any arriving gas far away. An imaginary wavenumber is from DFT's curvature along a direction that the optimiser's model gave, so its size is a lower limit. Where a molecule has no bound empty level, its LUMO is a state of its box. A d band's centre is taken from 10 eV below the Fermi level to 5 eV above. The dipole is the whole cell's, and is positive where its positive end is on top. Lists of vibrations hold the other atoms still, and so can give a smaller imaginary one. Positions are those of the molecule and the atoms that hold it, with the vacuum along +z."}, "known_errors": ["This method's transition states missed our check against measurements: r²SCAN+rVV10 put 18 of 19, mostly of small molecules on silicon and metals, lower against the gas than experiments do, and was off by 0.38 eV on average (76% of their mean size, or 3.7 decades in a rate at 250 °C), and rev-vdW-DF2 by 0.30 eV (59%). A second check judged r²SCAN+rVV10's mean errors by pass marks that we fixed beforehand. Its measurements are mostly of small molecules, and its desorptions mostly of weakly bound ones, near 200 K. The 55 free-energy barriers to desorption from metals were 22% off, mostly too high, which passes, but is no better than guessing one value for all (rev-vdW-DF2 was 30% off, mostly too low, and misses). Without Au and Ag r²SCAN+rVV10's error is 32%, which would miss. The 31 on bare oxides and graphite were 18% off, which passes (rev-vdW-DF2 was 29% off, and misses). The 20 prefactors of desorption were 1.5 decades off, mostly too high, which only just passes, but is no better than guessing one value for all. The 16 free-energy barriers to a first reaction on metals were 26% off, mostly too low, which misses (rev-vdW-DF2 was 26% off, mostly too low, and misses). The 14 free-energy barriers to a layer's decomposition on metals were 51% off, mostly too high, which misses, and is no better than guessing one value for all (rev-vdW-DF2 was 50% off, and misses). The worst was four times too high, in a perfect layer that left its fragments no free site, and 3 more layers gave no value. The 10 chances that a precursor reacts at a collision were 4.2 decades off, too high in 8, which misses, and is no better than guessing one value for all (rev-vdW-DF2 was 4.0 decades off, too high in 8, and misses). About half of those references are our estimates from the dose that saturates a face, whereas the calculation is for its best site. The 12 chances that H₂ or CH₄ reacts at a collision with a metal were 1.6 decades off, too high in 12, which passes (rev-vdW-DF2 was 1.0 decades off, too high in 10, and passes). The 43 full layers' densities were 27% off, which misses. On metals the outcome was right for 42 of 43 molecules that react on heating, and 18 of 27 that leave whole, which misses. Another 5 of its slowest cases hadn't ended. No rate was checked for a precursor of Mo, Ru or Hf, on a native oxide, or for any precursor on a layer.", "In r²SCAN+rVV10, 39 bound states moved by 0.02 eV on average (1% of the binding), and by 0.2 eV at most. The tops of 34 fastest reactions moved by 0.11 eV (11% of the barrier): four were lower by 0.1 to 0.5 eV, and three were higher, the worst by 0.8 and 1.2 eV. Once a slower reaction's top fell by 0.5 eV, which made it the fastest. Both searches share their potentials and their rules for sites, so they can miss the same path.", "Outside the rates, energies are electronic ones, extrapolated to no smearing, with no zero-point, thermal or entropy terms and no spin–orbit coupling. They hold for this slab and coverage, and the slab's size wasn't varied for this case.", "The face is one ideal slab, without steps, defects or impurities other than any that its description names, and it carries one such molecule in each cell.", "These are calculated steps on ideal slabs, and no forecast of whether or where a film grows, even where the methods agree. A rule that we built on such steps called 22 of 50 published cases of selective deposition rightly (44%), where always saying “no selectivity” gets 25."], "binding": {"value": {"quantity": "adsorption energy, which is negative where it binds. With its sign turned it's the barrier to desorption, if none lies in the way of adsorption", "eV": {"r²SCAN+rVV10": -3.61, "optB88-vdW": -2.86, "rev-vdW-DF2": -3.14, "RPBE": -0.76}, "agreement": "The slab's 3 methods with dispersion agree on the sign, and span 0.75 eV, or 21% of r²SCAN+rVV10's value. RPBE, without dispersion, has the same sign as r²SCAN+rVV10."}, "relaxed_poses_above_the_lowest_in_r²SCAN+rVV10_eV": "0.00, 0.22, 0.22, 0.22, 0.22, 0.47. These are the relaxations' own energies, before any search for a lower magnetic state.", "held_by": "5 bonds between its C and the face's Ru and 1 bond between its N and the face's Ru", "shortest_distances_Å": {"its C to the face's Ru": 2.15, "its N to the face's Ru": 2.22}, "its_most_stretched_bond": "C–C, by 5%", "states": {"the surface alone": {"bonded_neighbours_Å": {"Ru50": "9 Ru at 2.57 to 2.70", "Ru62": "9 Ru at 2.57 to 2.70"}, "bader_charges_e": {"Ru50": -0.06, "Ru62": -0.06}, "work_function_eV": 5.15, "d_band_centres_from_the_fermi_level_eV": {"Ru50": -1.65, "Ru62": -1.65}, "dipole_e_Å": 0.02}, "the free molecule": {"bonded_neighbours_Å": {"C68": "H77 1.09, C67 1.39, C69 1.40", "N70": "H78 1.01, H79 1.01, C69 1.39", "C71": "H80 1.09, C72 1.39, C69 1.40"}, "bader_charges_e": {"C68": -0.02, "N70": -1.15, "C71": -0.02}, "homo_lumo_gap_eV": {"r²SCAN+rVV10": 4.11}}, "the bound molecule": {"bonded_neighbours_Å": {"Ru50": "C68 2.15, 9 Ru at 2.58 to 2.77", "Ru62": "C71 2.15, 9 Ru at 2.57 to 2.77", "C68": "H77 1.09, C69 1.43, C67 1.45, Ru50 2.15", "N70": "H78 1.01, H79 1.01, C69 1.42, Ru61 2.22", "C71": "H80 1.09, C69 1.43, C72 1.45, Ru62 2.15"}, "bader_charges_e": {"Ru50": 0.1, "Ru62": 0.1, "C68": -0.11, "N70": -1.13, "C71": -0.11, "sum over the atoms from the gas": -0.34}, "work_function_eV": 3.49, "dipole_e_Å": 0.93}}, "vibrations": {"method": "r²SCAN+rVV10, harmonic, with imaginary wavenumbers written as negative", "moving_atoms": "C7H9N", "zero_point_energy_less_the_reactants_eV": -0.03, "wavenumbers_per_cm": [3553, 3452, 3123, 3122, 3037, 3034, 3032, 3023, 2953, 1614, 1472, 1460, 1453, 1441, 1427, 1385, 1361, 1332, 1271, 1211, 1161, 1105, 1104, 1039, 1030, 979, 947, 861, 856, 851, 777, 742, 729, 715, 639, 593, 574, 533, 490, 440, 417, 387, 316, 281, 277, 251, 241, 194, 108, 96, 62]}, "positions_Å": "Ru50 10.82 3.11 12.32; Ru51 9.43 5.49 12.38; Ru61 9.43 0.74 12.34; Ru62 8.05 3.10 12.32; C65 9.45 6.73 15.25; C66 9.44 5.41 14.53; C67 10.66 4.66 14.39; C68 10.68 3.21 14.45; C69 9.43 2.52 14.44; N70 9.43 1.11 14.53; C71 8.18 3.22 14.46; C72 8.21 4.67 14.40; H73 8.56 7.32 15.00; H74 9.45 6.57 16.34; H75 10.33 7.32 14.99; H76 11.59 5.17 14.68; H77 11.55 2.71 14.88; H78 8.59 0.71 14.93; H79 10.27 0.71 14.93; H80 7.31 2.73 14.88; H81 7.29 5.18 14.69"}, "reactions": [{"sort": "scission of one of its C–H bonds", "equation": "toluidine → C₇H₈N* + H*, by C–H scission", "reacting_bonds": {"where_the_path's_search_began": "at a C bonded to one C and three H, with the molecule's H brought to a Ru atom bonded to nine Ru, and its C to a Ru atom bonded to nine Ru", "bonds_to_break": ["C65–H73"], "pairs_that_the_search_drew_together": ["H73–Ru51", "C65–Ru56"]}, "outcome": "One saddle was found on the path.", "values": [{"quantity": "barrier, from the bound molecule to the highest saddle", "eV": {"r²SCAN+rVV10": 0.85, "optB88-vdW": 0.86, "rev-vdW-DF2": 0.79, "RPBE": 0.92}, "agreement": "The slab's 3 methods with dispersion span 0.07 eV, or 8% of r²SCAN+rVV10's value."}, {"quantity": "energy of the highest saddle, from the reactants apart", "eV": {"r²SCAN+rVV10": -2.76, "optB88-vdW": -2.0, "rev-vdW-DF2": -2.35, "RPBE": 0.15}, "agreement": "The slab's 3 methods with dispersion agree on the sign, and span 0.76 eV, or 28% of r²SCAN+rVV10's value. RPBE, without dispersion, has the opposite sign to r²SCAN+rVV10."}, {"quantity": "reaction energy with all the products on the surface, from the reactants apart", "eV": {"r²SCAN+rVV10": -3.53, "optB88-vdW": -2.78, "rev-vdW-DF2": -3.1, "RPBE": -0.54}, "agreement": "The slab's 3 methods with dispersion agree on the sign, and span 0.75 eV, or 21% of r²SCAN+rVV10's value. RPBE, without dispersion, has the same sign as r²SCAN+rVV10."}], "states": [{"state": "the path's start", "is": "a minimum", "energy_eV": -3.39, "lengths_Å": {"C65–H73": 1.1, "H73–Ru51": 3.35, "C65–Ru56": 3.42}, "bonded_neighbours_Å": {"Ru51": "C66 2.14, C72 2.42, C67 2.44, 9 Ru at 2.65 to 2.75", "Ru56": "9 Ru at 2.54 to 2.72", "C65": "H75 1.09, H73 1.10, H74 1.10, C66 1.50", "H73": "C65 1.10"}, "bader_charges_e": {"Ru51": 0.1, "Ru56": -0.05, "C65": 0.04, "H73": 0.01, "sum over the atoms from the gas": -0.32}, "work_function_eV": 3.45, "dipole_e_Å": 0.95, "other_bonds_since_the_reactants": "Ru51–C66, Ru51–C67, Ru51–C72, Ru58–N70, Ru62–C71 and Ru63–C68 formed"}, {"state": "the saddle", "is": "a saddle", "energy_eV": -2.76, "lengths_Å": {"C65–H73": 1.45, "H73–Ru51": 3.9, "C65–Ru56": 2.33}, "imaginary_wavenumber_per_cm": 923, "bonded_neighbours_Å": {"Ru51": "C72 2.14, C71 2.50, 9 Ru at 2.57 to 2.80", "Ru56": "H73 1.67, C65 2.33, 9 Ru at 2.65 to 2.75", "C65": "H75 1.09, H74 1.09, C66 1.48, Ru56 2.33", "H73": "Ru56 1.67"}, "bader_charges_e": {"Ru51": 0.11, "Ru56": 0.05, "C65": -0.11, "H73": -0.02, "sum over the atoms from the gas": -0.5}, "work_function_eV": 3.47, "dipole_e_Å": 0.94, "other_bonds_since_the_reactants": "Ru51–C71, Ru51–C72, Ru52–C67, Ru58–N70, Ru62–C71, Ru63–C68 and Ru63–C69 formed"}, {"state": "the path's end", "is": "a minimum", "energy_eV": -3.53, "lengths_Å": {"C65–H73": 2.54, "H73–Ru51": 4.29, "C65–Ru56": 2.19}, "bonded_neighbours_Å": {"Ru51": "C72 2.18, C66 2.43, 9 Ru at 2.55 to 2.77", "Ru56": "H73 1.85, C65 2.19, 9 Ru at 2.67 to 2.77", "C65": "H74 1.09, H75 1.09, C66 1.46, Ru56 2.19", "H73": "Ru56 1.85, Ru57 1.86, Ru60 1.89"}, "bader_charges_e": {"Ru51": 0.11, "Ru56": 0.17, "C65": -0.13, "H73": -0.26, "sum over the atoms from the gas": -0.83}, "work_function_eV": 3.72, "dipole_e_Å": 0.8, "other_bonds_since_the_reactants": "Ru51–C66, Ru51–C72, Ru52–C67, Ru56–H73, Ru57–H73, Ru58–N70, Ru60–H73, Ru62–C71 and 2 more formed"}], "vibrations_at_its_top": {"method": "r²SCAN+rVV10, harmonic, with imaginary wavenumbers written as negative", "moving_atoms": "C7H9NRu", "zero_point_energy_less_the_reactants_eV": -0.2, "wavenumbers_per_cm": [3522, 3424, 3126, 3120, 3115, 3099, 3037, 3007, 1880, 1602, 1450, 1444, 1429, 1417, 1375, 1312, 1290, 1185, 1151, 1141, 1131, 1097, 1086, 997, 968, 918, 858, 829, 813, 788, 739, 716, 700, 632, 583, 550, 503, 481, 470, 437, 383, 349, 308, 306, 285, 262, 192, 174, 149, 138, 113, 109, 92, -924]}, "positions_Å": {"the saddle": "Ru51 -1.32 5.40 12.32; Ru52 -2.73 7.82 12.33; Ru56 -0.01 7.81 12.42; Ru58 -5.38 3.15 12.39; Ru62 -2.67 3.08 12.31; Ru63 -4.06 5.50 12.30; C65 -0.42 7.69 14.71; C66 -1.57 6.79 14.45; C67 -2.92 7.30 14.44; C68 -4.05 6.35 14.42; C69 -3.83 4.94 14.37; N70 -4.89 3.96 14.53; C71 -2.47 4.45 14.32; C72 -1.36 5.37 14.45; H73 0.39 8.54 13.87; H74 -0.74 8.58 15.25; H75 0.39 7.18 15.22; H76 -3.10 8.24 14.96; H77 -5.01 6.72 14.76; H78 -5.74 4.38 14.88; H79 -4.62 3.19 15.14; H80 -2.28 3.42 14.64; H81 -0.42 4.99 14.86", "the path's end": "Ru51 -1.31 5.42 12.28; Ru52 -2.74 7.78 12.35; Ru56 -0.03 7.77 12.44; Ru57 1.35 10.17 12.32; Ru58 -5.40 3.12 12.37; Ru60 2.73 7.77 12.32; Ru62 -2.67 3.13 12.35; Ru63 -4.08 5.48 12.29; C65 -0.48 7.36 14.55; C66 -1.62 6.47 14.45; C67 -2.97 7.02 14.43; C68 -4.09 6.08 14.44; C69 -3.89 4.67 14.38; N70 -4.99 3.74 14.50; C71 -2.56 4.09 14.38; C72 -1.44 5.04 14.42; H73 1.36 8.61 13.33; H74 -0.70 8.32 15.00; H75 0.41 6.90 14.98; H76 -3.11 7.94 15.00; H77 -5.06 6.45 14.77; H78 -5.83 4.17 14.89; H79 -4.74 2.92 15.05; H80 -2.43 3.18 14.97; H81 -0.49 4.67 14.79"}}, {"sort": "scission of its N–H bond", "equation": "toluidine → C₇H₈N* + H*, by N–H scission", "reacting_bonds": {"where_the_path's_search_began": "over one Ru atom", "bonds_to_break": ["N70–H78"], "pairs_that_the_search_drew_together": ["H78–Ru61", "N70–Ru61"]}, "outcome": "One saddle was found on the path. The product has a lower form, which a learned potential found and DFT relaxed, and the way to it wasn't calculated. The reaction energy is that form's.", "values": [{"quantity": "barrier, from the bound molecule to the highest saddle", "eV": {"r²SCAN+rVV10": 0.96, "optB88-vdW": 0.96, "rev-vdW-DF2": 0.92, "RPBE": 0.91}, "agreement": "The slab's 3 methods with dispersion span 0.04 eV, or 4% of r²SCAN+rVV10's value."}, {"quantity": "energy of the highest saddle, from the reactants apart", "eV": {"r²SCAN+rVV10": -2.65, "optB88-vdW": -1.9, "rev-vdW-DF2": -2.22, "RPBE": 0.15}, "agreement": "The slab's 3 methods with dispersion agree on the sign, and span 0.75 eV, or 28% of r²SCAN+rVV10's value. RPBE, without dispersion, has the opposite sign to r²SCAN+rVV10."}, {"quantity": "reaction energy with all the products on the surface, from the reactants apart", "eV": {"r²SCAN+rVV10": -3.65, "optB88-vdW": -2.84, "rev-vdW-DF2": -3.12, "RPBE": -0.75}, "agreement": "The slab's 3 methods with dispersion agree on the sign, and span 0.81 eV, or 22% of r²SCAN+rVV10's value. RPBE, without dispersion, has the same sign as r²SCAN+rVV10."}], "states": [{"state": "the saddle", "is": "a saddle", "energy_eV": -2.65, "lengths_Å": {"N70–H78": 1.45, "H78–Ru61": 1.84, "N70–Ru61": 2.25}, "imaginary_wavenumber_per_cm": 1332, "bonded_neighbours_Å": {"Ru61": "H78 1.84, N70 2.25, 9 Ru at 2.59 to 2.74", "N70": "H79 1.02, C69 1.37, Ru61 2.25", "H78": "Ru61 1.84"}, "bader_charges_e": {"Ru61": 0.1, "N70": -1.12, "H78": 0.1, "sum over the atoms from the gas": -0.54}, "work_function_eV": 4.0, "dipole_e_Å": 0.64, "other_bonds_since_the_reactants": "Ru50–C67, Ru50–C68, Ru51–C66, Ru62–C71 and Ru62–C72 formed"}, {"state": "the settled product", "bonded_neighbours_Å": {"Ru61": "N70 2.12, 9 Ru at 2.59 to 2.74", "N70": "H79 1.02, C69 1.36, Ru61 2.12", "H78": "Ru57 1.89, Ru56 1.89, Ru53 1.90"}, "bader_charges_e": {"Ru61": 0.19, "N70": -1.1, "H78": -0.3}, "work_function_eV": 4.09, "dipole_e_Å": 0.59}]}], "rates": {"about": "Rates are by transition-state theory, from each named method's energies on r²SCAN+rVV10's structures, with a value for each temperature. The spread is the range of the methods' logarithms. rev-vdW-DF2 and optB88-vdW are close kin, so their agreement shows little. Gases are ideal, with their translation, rigid rotation, symmetry number and spin. Calculated vibrations are r²SCAN+rVV10's harmonic ones, of the whole molecule and of the surface's light atoms that it engages. A small imaginary one counts as real, and any under 50 cm⁻¹ is raised to that. Estimated vibrations come from a rule of ours, which turns a gas's rigid motions into soft vibrations and is fitted to calculated ones, so their prefactors are only typical ones. On 919 calculated states, most of them outside that fit, it misses the free energy's thermal part by 12% on average (about 13-fold in a rate at 280 °C), and by far more with bulky ligands, so it's shifted to match a like calculated state where there is one. Every site is taken to cover 0.2 nm², to match the calculated one, to ignore its neighbours and to trap each molecule that strikes it while it's empty. Desorption follows from that by detailed balance. “At once” marks a constant over kT/h, about 10¹³ s⁻¹, where this theory fails and no spread is given. A reaction's rate is how fast an unreacted site is converted for good, if that were its only reaction. A product can fall back until its by-product leaves, or until a further step uses it up, which is assumed to take a second. Only the time that a site spends unreacted is counted, so a rate can exceed that step's. An H atom that splits off an arriving molecule on a metal is assumed not to return. The rate includes the wait for a molecule, so it can't exceed the collisions, and methods that all reach that limit may still differ on the barrier. Tunnelling, other conformers and a weakly bound molecule's free gliding are left out, so the spread isn't the whole error. These are single steps on an ideal face, and not rates of growth.", "celsius": [150, 250, 350, 450], "gas_pressure_Pa": 10, "log10_collisions_with_a_site_per_second": [4.4, 4.3, 4.3, 4.3], "the_whole_molecule": {"vibrations": "calculated", "entropy_of_adsorption_J_per_mol_K_at_250_C_and_1_bar": -227, "desorption": {"log10_prefactor_per_second_at_250_C": 20.0, "arrhenius_activation_energy_eV_at_250_C": {"r²SCAN+rVV10": 3.61, "rev-vdW-DF2": 3.13, "optB88-vdW": 2.86}, "log10_rate_constant_per_second": {"r²SCAN+rVV10": [-23.0, -14.8, -9.2, -5.2], "rev-vdW-DF2": [-17.4, -10.2, -5.4, -1.9], "optB88-vdW": [-14.1, -7.6, -3.2, 0.0], "spread": [8.9, 7.2, 6.0, 5.2]}}, "log10_share_of_sites_taken_if_it_did_not_react": {"r²SCAN+rVV10": [0.0, 0.0, 0.0, 0.0], "rev-vdW-DF2": [0.0, 0.0, 0.0, 0.0], "optB88-vdW": [0.0, 0.0, 0.0, 0.0], "spread": [0.0, 0.0, 0.0, 0.0]}}, "reactions": [{"equation": "toluidine → C₇H₈N* + H*, by C–H scission", "note": "By r²SCAN+rVV10 at 150 °C its H could return within a second, so its rate holds only if that H is carried off.", "vibrations": "calculated", "over_its_transition_state_from_the_bound_molecule": {"log10_prefactor_per_second_at_250_C": 13.2, "arrhenius_activation_energy_eV_at_250_C": {"r²SCAN+rVV10": 0.72, "rev-vdW-DF2": 0.67, "optB88-vdW": 0.73}, "log10_rate_constant_per_second": {"r²SCAN+rVV10": [4.6, 6.2, 7.4, 8.2], "rev-vdW-DF2": [5.3, 6.8, 7.8, 8.6], "optB88-vdW": [4.5, 6.1, 7.3, 8.1], "spread": [0.8, 0.7, 0.5, 0.5]}}, "log10_reverse_rate_constant_per_second": {"r²SCAN+rVV10": [4.5, 6.3, 7.5, 8.4], "rev-vdW-DF2": [4.7, 6.5, 7.7, 8.5], "optB88-vdW": [4.5, 6.3, 7.5, 8.4], "spread": [0.2, 0.2, 0.2, 0.1]}, "log10_chance_that_a_colliding_molecule_reacts_before_it_leaves": {"r²SCAN+rVV10": [0.0, 0.0, 0.0, 0.0], "rev-vdW-DF2": [0.0, 0.0, 0.0, 0.0], "optB88-vdW": [0.0, 0.0, 0.0, 0.0], "spread": [0.0, 0.0, 0.0, 0.0]}, "log10_rate_per_site_per_second_if_it_were_the_only_reaction": {"r²SCAN+rVV10": [4.2, 4.3, 4.3, 4.3], "rev-vdW-DF2": [4.3, 4.3, 4.3, 4.3], "optB88-vdW": [4.1, 4.3, 4.3, 4.3], "spread": [0.2, 0.0, 0.0, 0.0]}}, {"equation": "toluidine → C₇H₈N* + H*, by N–H scission", "note": "By r²SCAN+rVV10 at 150 °C its H could return within a second, so its rate holds only if that H is carried off.", "vibrations": "calculated and estimated", "over_its_transition_state_from_the_bound_molecule": {"log10_prefactor_per_second_at_250_C": 13.3, "log10_rate_constant_per_second": {"r²SCAN+rVV10": [4.1, 5.8, 7.0, 7.9], "rev-vdW-DF2": [4.5, 6.2, 7.4, 8.2], "optB88-vdW": [4.1, 5.9, 7.1, 8.0], "spread": [0.4, 0.4, 0.4, 0.3]}}, "log10_rate_per_site_per_second_if_it_were_the_only_reaction": {"r²SCAN+rVV10": [3.9, 4.3, 4.3, 4.3], "rev-vdW-DF2": [4.2, 4.3, 4.3, 4.3], "optB88-vdW": [3.9, 4.3, 4.3, 4.3], "spread": [0.3, 0.0, 0.0, 0.0]}}]}, "run_times": ["placing of the adsorbate's starts, by geometry alone: 3 s on 4 vCPUs (AMD EPYC).", "relaxations with a learned potential, and not DFT, 2 runs (81 atoms): 3 to 22 s each on one shared H100.", "anneals by molecular dynamics, and relaxations with a learned potential, and not DFT, 3 runs (81 atoms): 39 to 61 s each on one shared H100.", "search for poses with the learned potential PET-MAD-S 1.6.0 and D3 (81 atoms): 1,375 s on 16 vCPUs (AMD EPYC).", "r²SCAN+rVV10 relaxation, with the learned potential PET-MAD choosing the steps, 9 runs (64 to 81 atoms): 88 to 1,343 s each on 16 vCPUs (AMD EPYC, Intel Xeon).", "r²SCAN+rVV10 single point, with a search for lower electronic states, 10 runs (64 to 81 atoms): 586 to 2,446 s each on 16 vCPUs (AMD EPYC, Intel Xeon).", "r²SCAN+rVV10 relaxation of a molecule in the DFT code, with the learned potential PET-MAD choosing the steps (17 atoms): 22 s on 8 vCPUs (AMD EPYC).", "r²SCAN+rVV10 single point of a molecule in the DFT code, with a search for lower electronic states (17 atoms): 60 s on 8 vCPUs (Intel Xeon).", "search for the step's paths with the learned potential PET-MAD and D3(BJ), 2 runs (81 atoms): 727 to 978 s each on 16 vCPUs (Intel Xeon).", "r²SCAN+rVV10 search for saddles and their ends in the DFT code, with the learned potential PET-MAD choosing the steps, 2 runs (81 atoms): 2,514 to 3,877 s each on 32 vCPUs (Intel Xeon).", "rev-vdW-DF2 single point of a molecule in the DFT code, with a search for lower electronic states (17 atoms): 80 s on 8 vCPUs (Intel Xeon).", "optB88-vdW single point of a molecule in the DFT code, with a search for lower electronic states (17 atoms): 80 s on 8 vCPUs (Intel Xeon).", "RPBE single point of a molecule in the DFT code, with a search for lower electronic states (17 atoms): 42 s on 8 vCPUs (Intel Xeon).", "rev-vdW-DF2 single point, with a search for lower electronic states, 3 runs (64 to 81 atoms): 237 to 631 s each on 16 vCPUs (AMD EPYC, Intel Xeon).", "optB88-vdW single point, with a search for lower electronic states, 3 runs (64 to 81 atoms): 221 to 955 s each on 16 vCPUs (AMD EPYC, Intel Xeon).", "RPBE single point, with a search for lower electronic states, 3 runs (64 to 81 atoms): 198 to 959 s each on 16 vCPUs (AMD EPYC, Intel Xeon).", "rev-vdW-DF2 single points on 3 structures in the DFT code, with a search for lower electronic states, 2 runs (81 atoms): 1,648 to 2,685 s each on 16 vCPUs (Intel Xeon).", "optB88-vdW single points on 3 structures in the DFT code, with a search for lower electronic states, 2 runs (81 atoms): 1,075 to 2,524 s each on 16 vCPUs (AMD EPYC, Intel Xeon).", "RPBE single points on 3 structures in the DFT code, with a search for lower electronic states, 2 runs (81 atoms): 788 to 1,593 s each on 16 vCPUs (AMD EPYC, Intel Xeon).", "r²SCAN+rVV10 force constants by finite differences in the DFT code, 9 runs (64 to 81 atoms): 230 to 7,449 s each on 16 vCPUs (AMD EPYC, Intel Xeon).", "r²SCAN+rVV10 force constants by finite differences in the DFT code (17 atoms): 1,597 s on 8 vCPUs (Intel Xeon)."]}